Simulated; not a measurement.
{"formula": "Ti2O3", "space_group": "R-3c", "property": "sound speeds, the Debye temperature, and rough estimates of the thermal conductivity", "method": {"name": "Christoffel's equation for sound, starting from the crystal as relaxed in RPBE", "program": "dft", "run_in": "RPBE", "by_quantity": ["Debye temperature, longitudinal speed of sound, transverse speed of sound: RPBE, from the elastic constants"], "in_general": "The elastic constants, from strained cells in the ground state's own method, give the speeds and the Debye temperature. Cahill's model gives the conductivity of a glass, and Slack's formula a rough one for the crystal, with no scattering calculated and the anharmonicity guessed from Poisson's ratio. In our test on 51 measured crystals, with r²SCAN's elastic constants, Slack's was typically off by a factor of 2.6, either way. The ground state's own program gives the stresses. Our own scripts fit the elastic constants to them, and apply the published formulas."}, "structure": {"cell": {"a": 5.147, "c": 14.088}, "sites": [["Ti", "12c", 0, 0, 0.1553], ["O", "18e", 0.3126, 0, 0.25]], "relaxed_in": "RPBE", "starting_structure": "a measured one from the Crystallography Open Database"}, "values": {"longitudinal_sound_speed_of_a_polycrystal_in_km/s": 8.34, "shear_sound_speed_of_a_polycrystal_in_km/s": 4.36, "Debye_mean_of_the_sound_speeds_in_km/s": 4.88, "highest_sound_speed_in_any_direction_in_km/s": 8.49, "lowest_sound_speed_in_any_direction_in_km/s": 4.15, "acoustic_impedance_of_a_polycrystal_in_MRayl": 37.0, "Debye_temperature_from_the_elastic_constants_in_K": 657, "least_lattice_thermal_conductivity_at_300_K_by_Cahill's_model_in_W/(m_K)": 1.43, "lattice_thermal_conductivity_at_300_K_by_Slack's_formula_in_W/(m_K)": null}, "notes_on_the_results": {"notes": ["Sound, from the elastic constants by the DFT code's RPBE: in a polycrystal 8.34 km/s lengthwise and 4.36 in shear, from a bulk modulus of 196 GPa, a shear modulus of 84.3 GPa and a density of 4.43 g/cm³. Its acoustic impedance is 37.0 MRayl.", "The three waves' speeds in km/s are 8.36, 4.57 and 4.31 along a; 8.06, 4.48 and 4.48 along c. Over all directions they range from 4.15 to 8.49.", "Debye temperature: 657 K, from a mean speed of 4.88 km/s, which is over the single crystal's directions and weights the slowest waves most.", "Cahill's model gives 1.43 W/(m K) at 300 K for the conductivity that its lattice would have as a glass, which is roughly the least that it could have.", "In RPBE it is a metal, whose electrons carry and scatter heat, so Slack's estimate is left out."]}, "run_times": {"this_calculation": ["RPBE relaxation in a fixed cell for the elastic constants, 4 runs (10 atoms, 13×13×13 k-mesh): from 42 s (5 steps) to 74 s (6 steps) on 16 vCPUs, summing to 3.9 min."]}}